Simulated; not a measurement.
{"material": "amorphous Al₁O₁.₀₉N₀.₂₇ on GaN", "family": "amorphous insulators on GaN and silicon carbide", "design": {"channel": "GaN", "host": "Al", "guest": null, "share": 0.5, "nitrogen": 0.2}, "what": "one periodic stack of amorphous Al₁O₁.₀₉N₀.₂₇ and GaN(0001), with two interfaces", "formula": "Al57Ga120H18N137O69", "method": "Quenched from the melt with the learned potential PET-MAD, and partly relaxed in r²SCAN with the channel's inner planes held. The barriers use this stack's line-up, HSE06 edges for the channel, and dielectric-dependent PBE0 edges for the vibrating glass. The channel is two mirrored halves, whose backs are capped with hydrogen and face each other across a gap.", "check_against_measurements": {"summary": "Barriers for holes were compared with 18 photoemission values from three groups, mostly of simple oxides on GaN. A change of insulator within one group's values was 0.63 eV off, against 1.03 eV for predicting no change, but among the metal oxides alone it was hardly better than predicting no change. Barriers for electrons failed the same check (1.6 eV off, no better than no change), and oxynitrides, the interface's own dipole and the other properties are unchecked.", "properties": {"barrier for holes": {"bar": "missed, with an error in a change of 0.63 eV, where 0.5 was allowed and predicting no change gives 1.03", "least_change_taken_as_resolved": "0.65 eV"}}, "failed": {"barrier for electrons": "an error in a change of 1.63 eV, against a bar of 0.50 and 1.60 for predicting no change"}}, "known_limit": "Against 12 measured cases on GaN and SiC, ten of this method's conduction edges were within about 0.8 eV, as often high as low. MgO's was about 3 eV too low, and that of an oxide of Al and Ti 1.5 eV too high. So a change in the barrier for electrons between insulators was no better than predicting none.", "caveats": ["By our own rule, a cell is partly crystallised if its cations' strongest Bragg peak is over half a perfect crystal's. Glassy ones have 0.15 to 0.4 of it, and some lie between.", "The hybrid's gaps of these glasses can miss those of real films by about 2 eV either way. Silica's is 9.9 eV against a measured 8.9 (Afanas'ev and Stesmans, 2000), and MgO's barriers on GaN are 2.3 eV for holes and 0.1 for electrons, against a measured 1.2 and 2.8 (Supardan and colleagues, 2019)."], "against_photoemission": "This very pair wasn't compared. In the check's Al₂O₃ on GaN, the insulator's conduction edge over the channel's valence edge is 0.13 eV above the median of 3 series of measurements (whose values span 0.8 eV), and the barrier for holes is within 0.1 eV of the median of 2 series of measurements (whose values span 0.8 eV). Nitrogen moves the valence edge, and this design may miss by another amount.", "quench_ps": 13.8, "partly_crystallised": false, "strongest_bragg_peak_of_the_cations": 0.367, "barriers_ev": {"electrons": 2.142, "holes": 0.624}, "r2scan_gap_at_one_k_point_ev": 1.131, "largest_force_left_ev_angstrom": 0.12, "structure_from_learned_potential": {"lattice_angstrom": [[9.567, 5.524, 0.0], [-9.567, 5.524, 0.0], [0.0, 0.0, 45.727]], "sites_fractional": [["Ga", 0.0023, 0.5065, 0.6118], ["Ga", 0.1919, 0.8477, 0.6151], ["Ga", 0.0047, 0.0074, 0.6155], ["Ga", 0.1679, 0.336, 0.612], ["Ga", 0.3342, 0.6646, 0.6099], ["Ga", 0.3364, 0.1736, 0.6126], ["Ga", 0.5018, 0.5054, 0.6133], ["Ga", 0.6736, 0.8388, 0.612], ["Ga", 0.4859, 0.994, 0.6139], ["Ga", 0.6693, 0.3387, 0.613], ["Ga", 0.837, 0.6688, 0.6121], ["Ga", 0.8313, 0.1747, 0.6145], ["N", 0.1695, 0.6736, 0.5992], ["N", 0.3362, 0.0126, 0.5965], ["N", 0.1677, 0.1686, 0.5994], ["N", 0.3334, 0.4993, 0.5973], ["N", 0.5039, 0.836, 0.5999], ["N", 0.503, 0.3389, 0.5998], ["N", 0.6726, 0.6726, 0.5985], ["N", 0.8394, 0.0093, 0.6003], ["N", 0.6592, 0.1632, 0.6008], ["N", 0.8358, 0.5035, 0.5982], ["N", 0.0113, 0.8401, 0.6036], ["N", 1.0, 0.3375, 0.5992], ["Ga", 0.1663, 0.6678, 0.5563], ["Ga", 0.3336, 0.0015, 0.5554], ["Ga", 0.1668, 0.1665, 0.5567], ["Ga", 0.3335, 0.4993, 0.5556], ["Ga", 0.5012, 0.8344, 0.5565], ["Ga", 0.5002, 0.3338, 0.5569], ["Ga", 0.6668, 0.6669, 0.5563], ["Ga", 0.8349, 0.0019, 0.5571], ["Ga", 0.6654, 0.1658, 0.5574], ["Ga", 0.8334, 0.5002, 0.556], ["Ga", 0.0025, 0.835, 0.558], ["Ga", 0.9999, 0.3335, 0.5566], ["N", 0.0, 0.5, 0.5428], ["N", 0.1667, 0.8333, 0.5428], ["N", 0.0, 0.0, 0.5428], ["N", 0.1667, 0.3333, 0.5428], ["N", 0.3333, 0.6667, 0.5428], ["N", 0.3333, 0.1667, 0.5428], ["N", 0.5, 0.5, 0.5428], ["N", 0.6667, 0.8333, 0.5428], ["N", 0.5, 0.0, 0.5428], ["N", 0.6667, 0.3333, 0.5428], ["N", 0.8333, 0.6667, 0.5428], ["N", 0.8333, 0.1667, 0.5428], ["Ga", 0.0, 0.5, 0.5], ["Ga", 0.1667, 0.8333, 0.5], ["Ga", 0.0, 0.0, 0.5], ["Ga", 0.1667, 0.3333, 0.5], ["Ga", 0.3333, 0.6667, 0.5], ["Ga", 0.3333, 0.1667, 0.5], ["Ga", 0.5, 0.5, 0.5], ["Ga", 0.6667, 0.8333, 0.5], ["Ga", 0.5, 0.0, 0.5], ["Ga", 0.6667, 0.3333, 0.5], ["Ga", 0.8333, 0.6667, 0.5], ["Ga", 0.8333, 0.1667, 0.5], ["N", 0.1667, 0.6667, 0.486], ["N", 0.3333, 1.0, 0.486], ["N", 0.1667, 0.1667, 0.486], ["N", 0.3333, 0.5, 0.486], ["N", 0.5, 0.8333, 0.486], ["N", 0.5, 0.3333, 0.486], ["N", 0.6667, 0.6667, 0.486], ["N", 0.8333, 1.0, 0.486], ["N", 0.6667, 0.1667, 0.486], ["N", 0.8333, 0.5, 0.486], ["N", 0.0, 0.8333, 0.486], ["N", 1.0, 0.3333, 0.486], ["Ga", 0.1667, 0.6667, 0.4432], ["Ga", 0.3333, 1.0, 0.4432], ["Ga", 0.1667, 0.1667, 0.4432], ["Ga", 0.3333, 0.5, 0.4432], ["Ga", 0.5, 0.8333, 0.4432], ["Ga", 0.5, 0.3333, 0.4432], ["Ga", 0.6667, 0.6667, 0.4432], ["Ga", 0.8333, 1.0, 0.4432], ["Ga", 0.6667, 0.1667, 0.4432], ["Ga", 0.8333, 0.5, 0.4432], ["Ga", 0.0, 0.8333, 0.4432], ["Ga", 1.0, 0.3333, 0.4432], ["N", 0.0, 0.5, 0.4292], ["N", 0.1667, 0.8333, 0.4292], ["N", 0.0, 0.0, 0.4292], ["N", 0.1667, 0.3333, 0.4292], ["N", 0.3333, 0.6667, 0.4292], ["N", 0.3333, 0.1667, 0.4292], ["N", 0.5, 0.5, 0.4292], ["N", 0.6667, 0.8333, 0.4292], ["N", 0.5, 0.0, 0.4292], ["N", 0.6667, 0.3333, 0.4292], ["N", 0.8333, 0.6667, 0.4292], ["N", 0.8333, 0.1667, 0.4292], ["Ga", 0.0, 0.5, 0.3864], ["Ga", 0.1667, 0.8333, 0.3864], ["Ga", 0.0, 0.0, 0.3864], ["Ga", 0.1667, 0.3333, 0.3864], ["Ga", 0.3333, 0.6667, 0.3864], ["Ga", 0.3333, 0.1667, 0.3864], ["Ga", 0.5, 0.5, 0.3864], ["Ga", 0.6667, 0.8333, 0.3864], ["Ga", 0.5, 0.0, 0.3864], ["Ga", 0.6667, 0.3333, 0.3864], ["Ga", 0.8333, 0.6667, 0.3864], ["Ga", 0.8333, 0.1667, 0.3864], ["N", 0.1667, 0.6667, 0.3724], ["N", 0.3333, 1.0, 0.3724], ["N", 0.1667, 0.1667, 0.3724], ["N", 0.3333, 0.5, 0.3724], ["N", 0.5, 0.8333, 0.3724], ["N", 0.5, 0.3333, 0.3724], ["N", 0.6667, 0.6667, 0.3724], ["N", 0.8333, 1.0, 0.3724], ["N", 0.6667, 0.1667, 0.3724], ["N", 0.8333, 0.5, 0.3724], ["N", 0.0, 0.8333, 0.3724], ["N", 1.0, 0.3333, 0.3724], ["H", 0.3333, 1.0, 0.3501], ["H", 0.1667, 0.1667, 0.3501], ["H", 0.3333, 0.5, 0.3501], ["H", 0.5, 0.8333, 0.3501], ["H", 0.6667, 0.6667, 0.3501], ["H", 0.6667, 0.1667, 0.3501], ["H", 0.8333, 0.5, 0.3501], ["H", 0.0, 0.8333, 0.3501], ["H", 1.0, 0.3333, 0.3501], ["Ga", 0.0015, 0.498, 0.9989], ["Ga", 0.1706, 0.8309, 0.0003], ["Ga", 0.0038, 0.0032, 0.0001], ["Ga", 0.175, 0.3357, 0.9986], ["Ga", 0.3374, 0.665, 0.0025], ["Ga", 0.3348, 0.1628, 0.9981], ["Ga", 0.5025, 0.4982, 0.9974], ["Ga", 0.6677, 0.8278, 0.9985], ["Ga", 0.5009, 0.9976, 0.002], ["Ga", 0.668, 0.3305, 0.9992], ["Ga", 0.836, 0.6676, 0.0009], ["Ga", 0.8357, 0.1626, 0.0015], ["N", 0.1663, 0.6626, 0.0147], ["N", 0.3343, 0.9987, 0.0148], ["N", 0.1709, 0.1676, 0.0135], ["N", 0.3387, 0.4975, 0.0145], ["N", 0.5044, 0.8331, 0.0145], ["N", 0.502, 0.3308, 0.0127], ["N", 0.6668, 0.6611, 0.0143], ["N", 0.8355, 0.997, 0.0145], ["N", 0.6701, 0.1672, 0.0142], ["N", 0.8342, 0.4972, 0.0129], ["N", 0.0037, 0.8354, 0.0135], ["N", 0.0045, 0.3322, 0.0124], ["Ga", 0.1664, 0.6662, 0.057], ["Ga", 0.3332, 0.0003, 0.057], ["Ga", 0.1676, 0.1671, 0.0563], ["Ga", 0.3344, 0.499, 0.0568], ["Ga", 0.5013, 0.8334, 0.057], ["Ga", 0.5001, 0.3334, 0.0559], ["Ga", 0.6659, 0.6657, 0.0565], ["Ga", 0.8334, 0.9989, 0.0569], ["Ga", 0.6672, 0.1673, 0.0571], ["Ga", 0.8334, 0.4994, 0.0564], ["Ga", 0.0007, 0.8341, 0.0566], ["Ga", 0.0015, 0.3338, 0.0562], ["N", 0.0, 0.5, 0.0708], ["N", 0.1667, 0.8333, 0.0708], ["N", 0.0, 0.0, 0.0708], ["N", 0.1667, 0.3333, 0.0708], ["N", 0.3333, 0.6667, 0.0708], ["N", 0.3333, 0.1667, 0.0708], ["N", 0.5, 0.5, 0.0708], ["N", 0.6667, 0.8333, 0.0708], ["N", 0.5, 0.0, 0.0708], ["N", 0.6667, 0.3333, 0.0708], ["N", 0.8333, 0.6667, 0.0708], ["N", 0.8333, 0.1667, 0.0708], ["Ga", 0.0, 0.5, 0.1136], ["Ga", 0.1667, 0.8333, 0.1136], ["Ga", 0.0, 0.0, 0.1136], ["Ga", 0.1667, 0.3333, 0.1136], ["Ga", 0.3333, 0.6667, 0.1136], ["Ga", 0.3333, 0.1667, 0.1136], ["Ga", 0.5, 0.5, 0.1136], ["Ga", 0.6667, 0.8333, 0.1136], ["Ga", 0.5, 0.0, 0.1136], ["Ga", 0.6667, 0.3333, 0.1136], ["Ga", 0.8333, 0.6667, 0.1136], ["Ga", 0.8333, 0.1667, 0.1136], ["N", 0.1667, 0.6667, 0.1276], ["N", 0.3333, 1.0, 0.1276], ["N", 0.1667, 0.1667, 0.1276], ["N", 0.3333, 0.5, 0.1276], ["N", 0.5, 0.8333, 0.1276], ["N", 0.5, 0.3333, 0.1276], ["N", 0.6667, 0.6667, 0.1276], ["N", 0.8333, 1.0, 0.1276], ["N", 0.6667, 0.1667, 0.1276], ["N", 0.8333, 0.5, 0.1276], ["N", 0.0, 0.8333, 0.1276], ["N", 1.0, 0.3333, 0.1276], ["Ga", 0.1667, 0.6667, 0.1704], ["Ga", 0.3333, 1.0, 0.1704], ["Ga", 0.1667, 0.1667, 0.1704], ["Ga", 0.3333, 0.5, 0.1704], ["Ga", 0.5, 0.8333, 0.1704], ["Ga", 0.5, 0.3333, 0.1704], ["Ga", 0.6667, 0.6667, 0.1704], ["Ga", 0.8333, 1.0, 0.1704], ["Ga", 0.6667, 0.1667, 0.1704], ["Ga", 0.8333, 0.5, 0.1704], ["Ga", 0.0, 0.8333, 0.1704], ["Ga", 1.0, 0.3333, 0.1704], ["N", 0.0, 0.5, 0.1844], ["N", 0.1667, 0.8333, 0.1844], ["N", 0.0, 0.0, 0.1844], ["N", 0.1667, 0.3333, 0.1844], ["N", 0.3333, 0.6667, 0.1844], ["N", 0.3333, 0.1667, 0.1844], ["N", 0.5, 0.5, 0.1844], ["N", 0.6667, 0.8333, 0.1844], ["N", 0.5, 0.0, 0.1844], ["N", 0.6667, 0.3333, 0.1844], ["N", 0.8333, 0.6667, 0.1844], ["N", 0.8333, 0.1667, 0.1844], ["Ga", 0.0, 0.5, 0.2272], ["Ga", 0.1667, 0.8333, 0.2272], ["Ga", 0.0, 0.0, 0.2272], ["Ga", 0.1667, 0.3333, 0.2272], ["Ga", 0.3333, 0.6667, 0.2272], ["Ga", 0.3333, 0.1667, 0.2272], ["Ga", 0.5, 0.5, 0.2272], ["Ga", 0.6667, 0.8333, 0.2272], ["Ga", 0.5, 0.0, 0.2272], ["Ga", 0.6667, 0.3333, 0.2272], ["Ga", 0.8333, 0.6667, 0.2272], ["Ga", 0.8333, 0.1667, 0.2272], ["N", 0.1667, 0.6667, 0.2412], ["N", 0.3333, 1.0, 0.2412], ["N", 0.1667, 0.1667, 0.2412], ["N", 0.3333, 0.5, 0.2412], ["N", 0.5, 0.8333, 0.2412], ["N", 0.5, 0.3333, 0.2412], ["N", 0.6667, 0.6667, 0.2412], ["N", 0.8333, 1.0, 0.2412], ["N", 0.6667, 0.1667, 0.2412], ["N", 0.8333, 0.5, 0.2412], ["N", 0.0, 0.8333, 0.2412], ["N", 1.0, 0.3333, 0.2412], ["H", 0.3333, 1.0, 0.2635], ["H", 0.1667, 0.1667, 0.2635], ["H", 0.3333, 0.5, 0.2635], ["H", 0.5, 0.8333, 0.2635], ["H", 0.6667, 0.6667, 0.2635], ["H", 0.6667, 0.1667, 0.2635], ["H", 0.8333, 0.5, 0.2635], ["H", 0.0, 0.8333, 0.2635], ["H", 1.0, 0.3333, 0.2635], ["Al", 0.9064, 0.4742, 0.9233], ["O", 0.2382, 0.2393, 0.7079], ["N", 0.9585, 0.3728, 0.901], ["O", 0.5324, 0.7996, 0.8856], ["O", 0.3099, 0.6375, 0.65], ["Al", 0.4964, 0.3212, 0.9433], ["N", 0.0401, 0.1998, 0.8112], ["O", 0.8214, 0.6064, 0.749], ["N", 0.8662, 0.3577, 0.7672], ["O", 0.1254, 0.5861, 0.747], ["Al", 0.5495, 0.4322, 0.8223], ["Al", 0.1441, 0.1479, 0.8329], ["Al", 0.272, 0.3859, 0.7286], ["O", 0.8603, 0.5493, 0.8064], ["O", 0.666, 0.6612, 0.703], ["N", 0.1713, 0.3386, 0.6539], ["O", 0.9173, 0.8849, 0.7223], ["O", 0.3237, 0.4284, 0.903], ["Al", 0.6817, 0.6648, 0.9443], ["O", 0.6298, 0.5633, 0.7934], ["Al", 0.3381, 0.5123, 0.9391], ["N", 0.5887, 0.2855, 0.8189], ["O", 0.4989, 0.0214, 0.9616], ["O", 0.5749, 0.0122, 0.8595], ["Al", 0.3509, 0.7801, 0.6723], ["O", 0.7895, 0.389, 0.7024], ["O", 0.2892, 0.2606, 0.8552], ["Al", 0.6591, 0.1425, 0.9451], ["O", 0.0098, 0.047, 0.658], ["O", 0.405, 0.3362, 0.794], ["Al", 0.1187, 0.7954, 0.7135], ["Al", 0.5978, 0.9598, 0.7155], ["O", 0.4315, 0.0137, 0.8074], ["Al", 0.4064, 0.1755, 0.7977], ["Al", 0.3412, 0.1734, 0.8825], ["N", 0.796, 0.4804, 0.8885], ["Al", 0.4658, 0.9943, 0.7694], ["N", 0.7258, 0.1367, 0.8055], ["O", 0.6991, 0.1196, 0.9102], ["Al", 0.0148, 0.022, 0.8953], ["O", 0.7214, 0.8404, 0.8498], ["Al", 0.8787, 0.1845, 0.9006], ["O", 0.3564, 0.0544, 0.8604], ["O", 0.3187, 0.5391, 0.7042], ["O", 0.4933, 0.3031, 0.9037], ["Al", 0.8153, 0.9486, 0.7349], ["Al", 0.4244, 0.8842, 0.8802], ["Al", 0.6249, 0.4679, 0.8876], ["Al", 0.2357, 0.0365, 0.7396], ["N", 0.4985, 0.5343, 0.653], ["O", 0.7039, 0.6359, 0.9069], ["O", 0.8011, 0.6327, 0.6523], ["Al", 0.1806, 0.6578, 0.9434], ["O", 0.2235, 0.5688, 0.917], ["Al", 0.6669, 0.6678, 0.6644], ["O", 0.0568, 0.5949, 0.8532], ["O", 0.2435, 0.9811, 0.7026], ["Al", 0.2205, 0.6014, 0.8403], ["N", 0.8366, 0.1854, 0.6569], ["O", 0.1297, 0.0779, 0.7613], ["Al", 0.9924, 0.6716, 0.8296], ["N", 0.3493, 0.9123, 0.6479], ["Al", 0.0651, 0.4469, 0.7727], ["N", 0.1789, 0.8257, 0.9587], ["Al", 0.5203, 0.6737, 0.7208], ["Al", 0.3364, 0.9862, 0.9437], ["O", 0.3892, 0.1017, 0.7608], ["Al", 0.5554, 0.6925, 0.8585], ["Al", 0.8829, 0.6801, 0.8923], ["O", 0.0565, 0.2075, 0.9094], ["O", 0.198, 0.0969, 0.9068], ["O", 0.3212, 0.6433, 0.963], ["O", 0.8801, 0.349, 0.8354], ["Al", 0.2846, 0.9271, 0.8332], ["O", 0.2221, 0.0587, 0.812], ["Al", 0.7107, 0.2364, 0.6774], ["Al", 0.3319, 0.5016, 0.6649], ["O", 0.162, 0.577, 0.8001], ["O", 0.804, 0.1303, 0.961], ["N", 0.9102, 0.8318, 0.7992], ["Al", 0.8378, 0.0208, 0.6683], ["Al", 0.5242, 0.4417, 0.766], ["O", 0.3145, 0.1547, 0.6547], ["Al", 0.0126, 0.784, 0.9411], ["O", 0.7742, 0.0216, 0.7033], ["N", 0.6913, 0.8222, 0.9586], ["Al", 0.0106, 0.3469, 0.6662], ["N", 0.5438, 0.5114, 0.8571], ["Al", 0.6953, 0.9612, 0.8759], ["O", 0.7221, 0.8479, 0.6525], ["Al", 0.7763, 0.4214, 0.7412], ["Al", 0.0575, 0.1782, 0.7731], ["Al", 0.3741, 0.0505, 0.6746], ["O", 0.8488, 0.1217, 0.8636], ["O", 0.375, 0.8204, 0.7626], ["O", 0.4461, 0.5083, 0.7424], ["O", 0.834, 0.9891, 0.9069], ["Al", 0.9169, 0.4399, 0.8683], ["O", 0.9126, 0.7334, 0.8548], ["Al", 0.8095, 0.6546, 0.786], ["Al", 0.2009, 0.7304, 0.7736], ["O", 0.0139, 0.6584, 0.9164], ["Al", 0.14, 0.4049, 0.8984], ["O", 0.143, 0.8022, 0.8091], ["O", 0.0074, 0.5116, 0.9582], ["O", 0.0093, 0.039, 0.9582], ["O", 0.0461, 0.3898, 0.7022], ["Al", 0.1618, 0.5561, 0.7122], ["N", 0.3339, 0.1587, 0.9559], ["O", 0.2112, 0.3436, 0.9578], ["O", 0.6334, 0.8311, 0.7399], ["O", 0.6553, 0.3066, 0.9554], ["O", 0.9841, 0.4908, 0.6529], ["O", 0.3901, 0.6068, 0.8411], ["Al", 0.1823, 0.1886, 0.6713], ["O", 0.2069, 0.7175, 0.6961], ["O", 0.8861, 0.0961, 0.7572], ["N", 0.1352, 0.843, 0.7524], ["Al", 0.8865, 0.1917, 0.8284], ["O", 0.1476, 0.3513, 0.7569], ["O", 0.9693, 0.8529, 0.9104], ["O", 0.847, 0.6807, 0.9597], ["O", 0.6984, 0.3529, 0.6527], ["Al", 0.1752, 0.1801, 0.9399], ["Al", 0.8534, 0.5198, 0.672], ["O", 0.0209, 0.0091, 0.8562], ["O", 0.5479, 0.0903, 0.6884], ["O", 0.3598, 0.9213, 0.9111], ["Al", 0.5865, 0.1165, 0.8302], ["Al", 0.8815, 0.8608, 0.8373], ["O", 0.6183, 0.0677, 0.7464], ["Al", 0.8339, 0.7079, 0.7186], ["O", 0.9503, 0.6743, 0.6976], ["O", 0.3063, 0.7932, 0.8504], ["Al", 0.8271, 0.9863, 0.9463], ["Al", 0.7752, 0.1618, 0.7681], ["O", 0.6033, 0.3592, 0.7499], ["O", 0.1691, 0.4318, 0.8599], ["Al", 0.0879, 0.9178, 0.7853], ["Al", 0.7786, 0.3539, 0.8055], ["O", 0.4879, 0.8041, 0.696], ["Al", 0.3409, 0.442, 0.8628], ["N", 0.5117, 0.498, 0.9545]]}, "structure_after_r2scan": {"lattice_angstrom": [[9.567, 5.524, 0.0], [-9.567, 5.524, 0.0], [0.0, 0.0, 45.727]], "sites_fractional": [["Ga", 0.9986, 0.5042, 0.6123], ["Ga", 0.1883, 0.8447, 0.6157], ["Ga", 0.0006, 0.0052, 0.6159], ["Ga", 0.1639, 0.3339, 0.6125], ["Ga", 0.331, 0.6625, 0.6108], ["Ga", 0.3315, 0.1706, 0.6128], ["Ga", 0.4977, 0.5026, 0.614], ["Ga", 0.6701, 0.8359, 0.6125], ["Ga", 0.4806, 0.9908, 0.6147], ["Ga", 0.666, 0.3366, 0.6133], ["Ga", 0.8335, 0.6663, 0.6127], ["Ga", 0.8266, 0.1714, 0.6154], ["N", 0.1666, 0.671, 0.5994], ["N", 0.3325, 0.01, 0.5967], ["N", 0.1637, 0.1668, 0.5995], ["N", 0.33, 0.4976, 0.5976], ["N", 0.5004, 0.8339, 0.6004], ["N", 0.4992, 0.3361, 0.6001], ["N", 0.6692, 0.6701, 0.5987], ["N", 0.8357, 0.0066, 0.6005], ["N", 0.6553, 0.1607, 0.6012], ["N", 0.8328, 0.5017, 0.5983], ["N", 0.0078, 0.8381, 0.6038], ["N", 0.9956, 0.3348, 0.5995], ["Ga", 0.1661, 0.6675, 0.5567], ["Ga", 0.3334, 0.0014, 0.5556], ["Ga", 0.1664, 0.1664, 0.5569], ["Ga", 0.3331, 0.4992, 0.556], ["Ga", 0.5007, 0.8342, 0.5569], ["Ga", 0.4998, 0.3336, 0.5572], ["Ga", 0.6666, 0.6666, 0.5566], ["Ga", 0.8345, 0.0017, 0.5574], ["Ga", 0.6647, 0.1653, 0.5577], ["Ga", 0.8332, 0.5001, 0.5562], ["Ga", 0.0023, 0.8348, 0.5583], ["Ga", 0.9994, 0.3332, 0.5569], ["N", 0.0, 0.5, 0.5428], ["N", 0.1667, 0.8333, 0.5428], ["N", 0.0, 0.0, 0.5428], ["N", 0.1667, 0.3333, 0.5428], ["N", 0.3333, 0.6667, 0.5428], ["N", 0.3333, 0.1667, 0.5428], ["N", 0.5, 0.5, 0.5428], ["N", 0.6667, 0.8333, 0.5428], ["N", 0.5, 0.0, 0.5428], ["N", 0.6667, 0.3333, 0.5428], ["N", 0.8333, 0.6667, 0.5428], ["N", 0.8333, 0.1667, 0.5428], ["Ga", 0.0, 0.5, 0.5], ["Ga", 0.1667, 0.8333, 0.5], ["Ga", 0.0, 0.0, 0.5], ["Ga", 0.1667, 0.3333, 0.5], ["Ga", 0.3333, 0.6667, 0.5], ["Ga", 0.3333, 0.1667, 0.5], ["Ga", 0.5, 0.5, 0.5], ["Ga", 0.6667, 0.8333, 0.5], ["Ga", 0.5, 0.0, 0.5], ["Ga", 0.6667, 0.3333, 0.5], ["Ga", 0.8333, 0.6667, 0.5], ["Ga", 0.8333, 0.1667, 0.5], ["N", 0.1667, 0.6667, 0.486], ["N", 0.3333, 1.0, 0.486], ["N", 0.1667, 0.1667, 0.486], ["N", 0.3333, 0.5, 0.486], ["N", 0.5, 0.8333, 0.486], ["N", 0.5, 0.3333, 0.486], ["N", 0.6667, 0.6667, 0.486], ["N", 0.8333, 1.0, 0.486], ["N", 0.6667, 0.1667, 0.486], ["N", 0.8333, 0.5, 0.486], ["N", 0.0, 0.8333, 0.486], ["N", 1.0, 0.3333, 0.486], ["Ga", 0.1667, 0.6667, 0.4432], ["Ga", 0.3333, 1.0, 0.4432], ["Ga", 0.1667, 0.1667, 0.4432], ["Ga", 0.3333, 0.5, 0.4432], ["Ga", 0.5, 0.8333, 0.4432], ["Ga", 0.5, 0.3333, 0.4432], ["Ga", 0.6667, 0.6667, 0.4432], ["Ga", 0.8333, 1.0, 0.4432], ["Ga", 0.6667, 0.1667, 0.4432], ["Ga", 0.8333, 0.5, 0.4432], ["Ga", 0.0, 0.8333, 0.4432], ["Ga", 1.0, 0.3333, 0.4432], ["N", 0.0, 0.5, 0.4292], ["N", 0.1667, 0.8333, 0.4292], ["N", 0.0, 0.0, 0.4292], ["N", 0.1667, 0.3333, 0.4292], ["N", 0.3333, 0.6667, 0.4292], ["N", 0.3333, 0.1667, 0.4292], ["N", 0.5, 0.5, 0.4292], ["N", 0.6667, 0.8333, 0.4292], ["N", 0.5, 0.0, 0.4292], ["N", 0.6667, 0.3333, 0.4292], ["N", 0.8333, 0.6667, 0.4292], ["N", 0.8333, 0.1667, 0.4292], ["Ga", 0.0, 0.5, 0.3864], ["Ga", 0.1667, 0.8333, 0.3864], ["Ga", 0.0, 0.0, 0.3864], ["Ga", 0.1667, 0.3333, 0.3864], ["Ga", 0.3333, 0.6667, 0.3864], ["Ga", 0.3333, 0.1667, 0.3864], ["Ga", 0.5, 0.5, 0.3864], ["Ga", 0.6667, 0.8333, 0.3864], ["Ga", 0.5, 0.0, 0.3864], ["Ga", 0.6667, 0.3333, 0.3864], ["Ga", 0.8333, 0.6667, 0.3864], ["Ga", 0.8333, 0.1667, 0.3864], ["N", 0.1667, 0.6667, 0.3724], ["N", 0.3333, 1.0, 0.3724], ["N", 0.1667, 0.1667, 0.3724], ["N", 0.3333, 0.5, 0.3724], ["N", 0.5, 0.8333, 0.3724], ["N", 0.5, 0.3333, 0.3724], ["N", 0.6667, 0.6667, 0.3724], ["N", 0.8333, 1.0, 0.3724], ["N", 0.6667, 0.1667, 0.3724], ["N", 0.8333, 0.5, 0.3724], ["N", 0.0, 0.8333, 0.3724], ["N", 1.0, 0.3333, 0.3724], ["H", 0.3333, 1.0, 0.3501], ["H", 0.1667, 0.1667, 0.3501], ["H", 0.3333, 0.5, 0.3501], ["H", 0.5, 0.8333, 0.3501], ["H", 0.6667, 0.6667, 0.3501], ["H", 0.6667, 0.1667, 0.3501], ["H", 0.8333, 0.5, 0.3501], ["H", 0.0, 0.8333, 0.3501], ["H", 1.0, 0.3333, 0.3501], ["Ga", 0.0003, 0.4979, 0.999], ["Ga", 0.1681, 0.8298, 0.0007], ["Ga", 0.0018, 0.0024, 0.0004], ["Ga", 0.1731, 0.3346, 0.999], ["Ga", 0.3352, 0.6643, 0.0023], ["Ga", 0.3327, 0.1614, 0.9983], ["Ga", 0.5006, 0.4971, 0.9977], ["Ga", 0.6659, 0.8263, 0.9987], ["Ga", 0.4989, 0.997, 0.002], ["Ga", 0.6664, 0.3293, 0.9992], ["Ga", 0.8337, 0.666, 0.0009], ["Ga", 0.8338, 0.1615, 0.0016], ["N", 0.1649, 0.662, 0.0149], ["N", 0.3328, 0.9978, 0.0149], ["N", 0.1693, 0.1668, 0.0137], ["N", 0.337, 0.4971, 0.0146], ["N", 0.5026, 0.8326, 0.0144], ["N", 0.5007, 0.3297, 0.0129], ["N", 0.6654, 0.66, 0.0145], ["N", 0.8339, 0.9964, 0.0147], ["N", 0.6686, 0.1664, 0.0143], ["N", 0.8326, 0.4962, 0.013], ["N", 0.0012, 0.8343, 0.0137], ["N", 0.0027, 0.3314, 0.0125], ["Ga", 0.1662, 0.6661, 0.057], ["Ga", 0.333, 0.0003, 0.057], ["Ga", 0.1674, 0.167, 0.0563], ["Ga", 0.3343, 0.4991, 0.0567], ["Ga", 0.501, 0.8333, 0.0569], ["Ga", 0.5, 0.3333, 0.0559], ["Ga", 0.6658, 0.6654, 0.0565], ["Ga", 0.8332, 0.9988, 0.0569], ["Ga", 0.6669, 0.1672, 0.057], ["Ga", 0.833, 0.4993, 0.0563], ["Ga", 0.0002, 0.8339, 0.0566], ["Ga", 0.0012, 0.3336, 0.0561], ["N", 0.0, 0.5, 0.0708], ["N", 0.1667, 0.8333, 0.0708], ["N", 0.0, 0.0, 0.0708], ["N", 0.1667, 0.3333, 0.0708], ["N", 0.3333, 0.6667, 0.0708], ["N", 0.3333, 0.1667, 0.0708], ["N", 0.5, 0.5, 0.0708], ["N", 0.6667, 0.8333, 0.0708], ["N", 0.5, 0.0, 0.0708], ["N", 0.6667, 0.3333, 0.0708], ["N", 0.8333, 0.6667, 0.0708], ["N", 0.8333, 0.1667, 0.0708], ["Ga", 0.0, 0.5, 0.1136], ["Ga", 0.1667, 0.8333, 0.1136], ["Ga", 0.0, 0.0, 0.1136], ["Ga", 0.1667, 0.3333, 0.1136], ["Ga", 0.3333, 0.6667, 0.1136], ["Ga", 0.3333, 0.1667, 0.1136], ["Ga", 0.5, 0.5, 0.1136], ["Ga", 0.6667, 0.8333, 0.1136], ["Ga", 0.5, 0.0, 0.1136], ["Ga", 0.6667, 0.3333, 0.1136], ["Ga", 0.8333, 0.6667, 0.1136], ["Ga", 0.8333, 0.1667, 0.1136], ["N", 0.1667, 0.6667, 0.1276], ["N", 0.3333, 1.0, 0.1276], ["N", 0.1667, 0.1667, 0.1276], ["N", 0.3333, 0.5, 0.1276], ["N", 0.5, 0.8333, 0.1276], ["N", 0.5, 0.3333, 0.1276], ["N", 0.6667, 0.6667, 0.1276], ["N", 0.8333, 1.0, 0.1276], ["N", 0.6667, 0.1667, 0.1276], ["N", 0.8333, 0.5, 0.1276], ["N", 0.0, 0.8333, 0.1276], ["N", 1.0, 0.3333, 0.1276], ["Ga", 0.1667, 0.6667, 0.1704], ["Ga", 0.3333, 1.0, 0.1704], ["Ga", 0.1667, 0.1667, 0.1704], ["Ga", 0.3333, 0.5, 0.1704], ["Ga", 0.5, 0.8333, 0.1704], ["Ga", 0.5, 0.3333, 0.1704], ["Ga", 0.6667, 0.6667, 0.1704], ["Ga", 0.8333, 1.0, 0.1704], ["Ga", 0.6667, 0.1667, 0.1704], ["Ga", 0.8333, 0.5, 0.1704], ["Ga", 0.0, 0.8333, 0.1704], ["Ga", 1.0, 0.3333, 0.1704], ["N", 0.0, 0.5, 0.1844], ["N", 0.1667, 0.8333, 0.1844], ["N", 0.0, 0.0, 0.1844], ["N", 0.1667, 0.3333, 0.1844], ["N", 0.3333, 0.6667, 0.1844], ["N", 0.3333, 0.1667, 0.1844], ["N", 0.5, 0.5, 0.1844], ["N", 0.6667, 0.8333, 0.1844], ["N", 0.5, 0.0, 0.1844], ["N", 0.6667, 0.3333, 0.1844], ["N", 0.8333, 0.6667, 0.1844], ["N", 0.8333, 0.1667, 0.1844], ["Ga", 0.0, 0.5, 0.2272], ["Ga", 0.1667, 0.8333, 0.2272], ["Ga", 0.0, 0.0, 0.2272], ["Ga", 0.1667, 0.3333, 0.2272], ["Ga", 0.3333, 0.6667, 0.2272], ["Ga", 0.3333, 0.1667, 0.2272], ["Ga", 0.5, 0.5, 0.2272], ["Ga", 0.6667, 0.8333, 0.2272], ["Ga", 0.5, 0.0, 0.2272], ["Ga", 0.6667, 0.3333, 0.2272], ["Ga", 0.8333, 0.6667, 0.2272], ["Ga", 0.8333, 0.1667, 0.2272], ["N", 0.1667, 0.6667, 0.2412], ["N", 0.3333, 1.0, 0.2412], ["N", 0.1667, 0.1667, 0.2412], ["N", 0.3333, 0.5, 0.2412], ["N", 0.5, 0.8333, 0.2412], ["N", 0.5, 0.3333, 0.2412], ["N", 0.6667, 0.6667, 0.2412], ["N", 0.8333, 1.0, 0.2412], ["N", 0.6667, 0.1667, 0.2412], ["N", 0.8333, 0.5, 0.2412], ["N", 0.0, 0.8333, 0.2412], ["N", 1.0, 0.3333, 0.2412], ["H", 0.3333, 1.0, 0.2635], ["H", 0.1667, 0.1667, 0.2635], ["H", 0.3333, 0.5, 0.2635], ["H", 0.5, 0.8333, 0.2635], ["H", 0.6667, 0.6667, 0.2635], ["H", 0.6667, 0.1667, 0.2635], ["H", 0.8333, 0.5, 0.2635], ["H", 0.0, 0.8333, 0.2635], ["H", 1.0, 0.3333, 0.2635], ["Al", 0.9036, 0.4724, 0.9237], ["O", 0.229, 0.2344, 0.7078], ["N", 0.9509, 0.3656, 0.9019], ["O", 0.5258, 0.7918, 0.8864], ["O", 0.308, 0.6364, 0.6509], ["Al", 0.4914, 0.3174, 0.9434], ["N", 0.0312, 0.1923, 0.8117], ["O", 0.8126, 0.598, 0.7497], ["N", 0.8575, 0.35, 0.7681], ["O", 0.1175, 0.5795, 0.7477], ["Al", 0.5403, 0.4239, 0.823], ["Al", 0.1362, 0.1418, 0.8334], ["Al", 0.2638, 0.3778, 0.7293], ["O", 0.8514, 0.5424, 0.8074], ["O", 0.659, 0.6525, 0.7035], ["N", 0.1647, 0.3361, 0.6543], ["O", 0.9121, 0.8759, 0.7226], ["O", 0.3167, 0.4218, 0.9038], ["Al", 0.6761, 0.6607, 0.9442], ["O", 0.6208, 0.5536, 0.794], ["Al", 0.3316, 0.5084, 0.9394], ["N", 0.58, 0.2774, 0.8202], ["O", 0.494, 0.0186, 0.9617], ["O", 0.565, 0.0045, 0.8606], ["Al", 0.3456, 0.7781, 0.6735], ["O", 0.7816, 0.3839, 0.7028], ["O", 0.2813, 0.2545, 0.8557], ["Al", 0.6544, 0.1379, 0.945], ["O", 0.0017, 0.0436, 0.6583], ["O", 0.3959, 0.3266, 0.7948], ["Al", 0.1116, 0.7892, 0.7144], ["Al", 0.5924, 0.9389, 0.7194], ["O", 0.4223, 0.0067, 0.8087], ["Al", 0.3971, 0.1662, 0.799], ["Al", 0.3336, 0.1684, 0.8828], ["N", 0.791, 0.4756, 0.8895], ["Al", 0.458, 0.9865, 0.7707], ["N", 0.7152, 0.1246, 0.8061], ["O", 0.6915, 0.1088, 0.9104], ["Al", 0.0088, 0.016, 0.8957], ["O", 0.7146, 0.8348, 0.8504], ["Al", 0.8727, 0.1779, 0.901], ["O", 0.3433, 0.0435, 0.8619], ["O", 0.3111, 0.5318, 0.7051], ["O", 0.487, 0.2976, 0.9039], ["Al", 0.8132, 0.94, 0.7363], ["Al", 0.4156, 0.8731, 0.8807], ["Al", 0.6196, 0.4631, 0.8879], ["Al", 0.2288, 0.0279, 0.7406], ["N", 0.4926, 0.5291, 0.6537], ["O", 0.698, 0.6315, 0.9071], ["O", 0.7973, 0.6304, 0.6528], ["Al", 0.1775, 0.6587, 0.9425], ["O", 0.2165, 0.5625, 0.9174], ["Al", 0.6614, 0.6627, 0.665], ["O", 0.048, 0.5857, 0.8539], ["O", 0.2332, 0.9747, 0.7031], ["Al", 0.2122, 0.5934, 0.8409], ["N", 0.8284, 0.18, 0.6579], ["O", 0.1227, 0.0714, 0.7617], ["Al", 0.9851, 0.664, 0.8304], ["N", 0.3403, 0.9073, 0.6483], ["Al", 0.0566, 0.44, 0.7734], ["N", 0.1732, 0.8236, 0.9594], ["Al", 0.5134, 0.6608, 0.7219], ["Al", 0.3306, 0.9805, 0.9436], ["O", 0.3823, 0.0942, 0.7619], ["Al", 0.549, 0.6865, 0.8587], ["Al", 0.8774, 0.6748, 0.8925], ["O", 0.0506, 0.2017, 0.91], ["O", 0.1919, 0.0907, 0.9075], ["O", 0.3164, 0.6407, 0.963], ["O", 0.8697, 0.3395, 0.8361], ["Al", 0.2755, 0.9191, 0.8342], ["O", 0.2127, 0.0506, 0.8128], ["Al", 0.6995, 0.233, 0.6779], ["Al", 0.3263, 0.498, 0.6658], ["O", 0.1541, 0.5701, 0.8008], ["O", 0.7982, 0.1253, 0.9614], ["N", 0.9007, 0.8258, 0.7993], ["Al", 0.8292, 0.0149, 0.6694], ["Al", 0.5163, 0.4303, 0.7667], ["O", 0.3033, 0.1495, 0.6545], ["Al", 0.0076, 0.7803, 0.9412], ["O", 0.7651, 0.0085, 0.7046], ["N", 0.6876, 0.8178, 0.9591], ["Al", 0.0029, 0.3427, 0.6669], ["N", 0.5364, 0.5053, 0.8577], ["Al", 0.6875, 0.9555, 0.8768], ["O", 0.7151, 0.8429, 0.6531], ["Al", 0.7688, 0.4136, 0.7418], ["Al", 0.0501, 0.1713, 0.7737], ["Al", 0.3628, 0.0472, 0.6749], ["O", 0.8406, 0.1152, 0.8641], ["O", 0.37, 0.8119, 0.7644], ["O", 0.4386, 0.497, 0.7429], ["O", 0.8287, 0.9835, 0.9073], ["Al", 0.9083, 0.4306, 0.8689], ["O", 0.906, 0.7283, 0.8551], ["Al", 0.8005, 0.6473, 0.7867], ["Al", 0.1936, 0.7238, 0.7744], ["O", 0.0124, 0.6562, 0.9166], ["Al", 0.1324, 0.3983, 0.8991], ["O", 0.1343, 0.795, 0.8099], ["O", 0.004, 0.5115, 0.9585], ["O", 0.0049, 0.0359, 0.9588], ["O", 0.0376, 0.3849, 0.7028], ["Al", 0.1547, 0.5505, 0.7129], ["N", 0.3294, 0.1548, 0.9561], ["O", 0.2064, 0.3396, 0.9584], ["O", 0.6294, 0.818, 0.7416], ["O", 0.6503, 0.3018, 0.9558], ["O", 0.9799, 0.488, 0.6532], ["O", 0.3827, 0.6009, 0.842], ["Al", 0.1737, 0.1846, 0.6716], ["O", 0.201, 0.7123, 0.697], ["O", 0.8786, 0.0888, 0.7579], ["N", 0.1305, 0.837, 0.7533], ["Al", 0.8769, 0.1827, 0.8288], ["O", 0.1396, 0.3447, 0.7574], ["O", 0.9622, 0.8471, 0.9107], ["O", 0.8419, 0.6752, 0.9598], ["O", 0.6967, 0.3535, 0.6527], ["Al", 0.17, 0.1767, 0.94], ["Al", 0.8476, 0.5147, 0.6725], ["O", 0.014, 0.0037, 0.8567], ["O", 0.5342, 0.0954, 0.687], ["O", 0.3482, 0.9003, 0.9126], ["Al", 0.5786, 0.1084, 0.831], ["Al", 0.8741, 0.8556, 0.8376], ["O", 0.6092, 0.0573, 0.7472], ["Al", 0.8269, 0.699, 0.7193], ["O", 0.9438, 0.6665, 0.6983], ["O", 0.2972, 0.7846, 0.8511], ["Al", 0.8222, 0.9817, 0.9465], ["Al", 0.7669, 0.1539, 0.7688], ["O", 0.5961, 0.3495, 0.7506], ["O", 0.1619, 0.4247, 0.8607], ["Al", 0.0798, 0.91, 0.786], ["Al", 0.7694, 0.347, 0.8063], ["O", 0.4796, 0.7962, 0.6977], ["Al", 0.334, 0.4363, 0.8634], ["N", 0.5072, 0.4939, 0.955]]}, "definitions": "The barrier for holes is the channel's valence edge less the insulator's, and that for electrons is the insulator's conduction edge less the channel's. By our own rule, the glass's valence edge passes over one filled level for every 20 anions, which in oxides usually puts it 0.2 to 0.7 eV under the highest, and with nitrogen can put it further. Its conduction edge passes over up to as many empty levels that are spread over fewer than ten atoms.", "run_times": ["r²SCAN and HSE06 on the channel's crystal (4 atoms): 11 s on 16 vCPUs (Intel Xeon).", "melt, quench and vibrations of the glass with PET-MAD, 6 runs (130 atoms): 1,934 to 3,005 s each on 4 vCPUs (AMD EPYC).", "r²SCAN relaxation of the glass in the DFT code, 6 runs (130 atoms): 76 to 394 s each on 16 vCPUs (AMD EPYC, Intel Xeon).", "levels of the glass in the DFT code, once with HSE06 and twice with dielectric-dependent PBE0, 6 runs (130 atoms): 138 to 437 s each on 16 vCPUs (AMD EPYC, Intel Xeon).", "melt and quench of the insulator on the channel with PET-MAD, 10 runs (311 atoms): 803 to 2,347 s each on 16 vCPUs (AMD EPYC, Intel Xeon).", "r²SCAN relaxation of the stack in the DFT code, 10 runs (401 atoms): 290 to 857 s each on 16 vCPUs (AMD EPYC, Intel Xeon)."]}